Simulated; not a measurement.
{"formula": "SnSe2", "space_group": "P-3m1", "property": "relaxed structure and ground state", "method": {"name": "r²SCAN+D4", "program": "dft", "in_general": "The crystal is relaxed with density functional theory in a plane-wave PAW code, using r²SCAN+D4, with spin. That is r²SCAN, a meta-GGA functional, with the D4 correction for dispersion forces. DFT starts from a learned potential's guess (PET-MAD or PET-OMat) where that lies near the starting structure, and from the starting structure too where the guess goes far. A few collinear magnetic orders are tried wherever a moment survives, and the relaxation keeps the starting symmetry unless such an order lowers it. All this is at 0 K, for perfectly ordered crystals, without zero-point energy, spin–orbit coupling or a Hubbard U. D4 adds an attraction between pairs of atoms, whose strength goes by their elements, their numbers of neighbours and their estimated charges, and a term for triples. For many elements the pairs' strength can change abruptly with the number of neighbours, which put steps of up to 40 meV per atom in the energies of their measured crystals as we scaled the cells. Such steps turned up with Be, Na, Mg, K, Ca, Cr, Mn, Fe, Co, Ni, Rb, Sr, Tc, Ru, Pd, In, Sn, Cs, Ba, Eu, Re, Os, Tl and Pb, though seldom with some of them. Smaller ones, of up to about 7 meV per atom, also turned up with some of the other elements, most often Mo and W."}, "notes": ["The dispersion term of r²SCAN+D4 can change abruptly with an atom's number of neighbours. As we scaled measured crystals' cells, this put steps of up to 7 meV per atom in the energies of some with Sn. We didn't check this crystal or its elements' references for such a step. One could make its cell and energy wrong."], "values": {"volume_Å3_per_atom": 26.59, "density_g_per_cm3": 5.76, "formation_energy_eV_per_atom": -0.438, "band_gap_eV": 0.96, "least_direct_gap_eV": 1.46, "magnetic_order": "none"}, "structure": {"cell": {"a": 3.829, "c": 6.284}, "sites": [["Sn", "1a", 0, 0, 0], ["Se", "2d", "1/3", "2/3", 0.2505]], "relaxed_in": "r²SCAN+D4", "starting_structure": "a measured one from the Crystallography Open Database", "before_relaxation": {"space_group": "P-3m1", "cell": {"a": 3.811, "c": 6.136}, "sites": [["Sn", "1a", 0, 0, 0], ["Se", "2d", "1/3", "2/3", 0.249]]}}, "measured": ["Measured at an unlisted temperature: a = 3.811 Å and c = 6.136 Å (Liu and Chang, Journal of Alloys and Compounds, 1992; COD 1548807). The relaxed volume is 3.4% larger. In the measured cell, the relaxed fractional coordinates put every atom within 0.01 Å of its measured place."], "notes_on_the_results": {"notes": ["Relaxed SnSe₂: space group P-3m1, 3 atoms in the primitive cell, 26.59 Å³ per atom, 5.76 g/cm³", "Neighbours: Sn has 6 Se at 2.71 Å [SnSe₆ octahedron]. Se has 3 Sn at 2.71 Å. The shortest Sn–Sn distance is 3.83 Å.", "The strongest bonds, judged by their lengths, form layers, and the shortest contact between those is Se–Se at 3.84 Å.", "Formation energy: −0.438 eV per atom, from grey Sn (space group Fd-3m) and trigonal Se (space group P3_121).", "Magnetism: no moments survive from a start with parallel spins.", "Band gap (r²SCAN+D4): 0.96 eV, indirect, from a point near k = (0.15, 0, 0.14) to a point near k = (0, 0.47, 0.35). The least direct gap is 1.46 eV, at a point near k = (0, 0.45, 0.29). Here k is in the reciprocal axes of the conventional cell."]}, "run_times": {"this_calculation": ["r²SCAN+D4 single point (3 atoms, 144 k-points, spin-polarised): 4 s on 4 vCPUs (AMD EPYC).", "r²SCAN+D4 relaxation, 2 runs (3 atoms): 6 s (144 k-points, 7 steps) and 6 s (576 k-points, 4 steps) on 4 vCPUs (AMD EPYC).", "r²SCAN+D4 single point with band energies, 4 runs (3 atoms, 144 k-points): from 3 s (bands at 30 k-points) to 6 s (bands at 127 k-points) on 4 vCPUs (AMD EPYC), summing to 16 s.", "Together these used 2.1 vCPU-minutes."]}}